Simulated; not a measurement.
{"formula": "Ta4Nb5V", "space_group": "P4/mmm", "property": "Bader charges", "method": {"name": "r²SCAN, with Bader's analysis of the density", "program": "our DFT code", "known_error": "In our tests on over 100 crystals, our DFT code's and VASP's mean charges of an element differed by 0.01 e in the median, and by about 0.3 e at most, in perchlorates, where our DFT code's match a calculation with all the electrons."}, "notes": ["Sites are numbered by element in the order of the structure's list, and are given only where an element's atoms differ by 0.05 e or more.", "A Bader charge is not an oxidation state: in a salt it's usually smaller, and in an alloy it also counts how the atoms share the space.", "Our own script averages the atoms' charges, and gives any maximum of the density on a bond between two like atoms of a non-metal or metalloid to those atoms.", "Electrons between the atoms, as in an electride, count as an atom's unless the density has a maximum there.", "The values leave out spin–orbit coupling.", "The remaining notes are on the crystal's structure and ground state.", "r²SCAN can give a metal moments that are too large, or that the real one lacks, and can choose the wrong order."], "structure": {"cell": {"a": 3.296, "c": 16.306}, "sites": [["Ta", "2g", 0, 0, 0.1015], ["Ta", "2g", 0, 0, 0.3043], ["Nb", "1c", 0.5, 0.5, 0], ["Nb", "2h", 0.5, 0.5, 0.2037], ["Nb", "2h", 0.5, 0.5, 0.4055], ["V", "1b", 0, 0, 0.5]], "relaxed_in": "r²SCAN", "starting_structure": "a calculated one from the Alexandria database"}, "values": {"mean_charges_e": {"Ta": -0.12, "Nb": 0.06, "V": 0.17}, "charges_of_unlike_sites_e": {"Nb1": 0.1, "Nb2": 0.1, "Nb3": 0.0}, "mean_basin_volumes_Å3": {"Ta": 18.8, "Nb": 17.6, "V": 14.1}}, "ground_state": {"method": "r²SCAN", "program": "our DFT code", "energy_above_hull_meV_per_atom": 39, "magnetic_order": "antiferromagnetic"}, "run_times": {"this_property": ["Our DFT code, r²SCAN single point with Bader charges (20 atoms, 256 k-points, spin-polarised): 39 s on 16 vCPUs (AMD EPYC)."]}}